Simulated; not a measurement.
{"formula": "TiC5H5Cl3", "space_group": "P2_1/m", "property": "spin–orbit splittings at the band edges", "method": {"name": "r²SCAN with spin–orbit coupling", "program": "dft", "known_error": "In our tests on 11 semiconductors with no atom heavier than tellurium, r²SCAN's split-off energies were typically 5% under the measured ones (in Carrier and Wei, arXiv:cond-mat/0403409), while its gaps are usually too narrow, and its spin splittings have had only one test against measurement (Sakano et al., arXiv:1205.3005)."}, "notes": ["The bands, and so the gap, were made self-consistent with spin–orbit coupling, with no atom moved.", "The crystal has an inversion, which with time reversal keeps every level twofold, so no band's spins are split.", "Coordinates of k are in the reciprocal axes of the conventional cell.", "The remaining notes are on the crystal's structure and ground state.", "In a crystal of molecules, the gap in r²SCAN+rVV10 was typically 35 to 45% narrower than by G₀W₀ in our tests."], "values": {"r²SCAN_gap_without_the_coupling_eV": 2.8, "r²SCAN_gap_with_the_coupling_eV": 2.8, "valence_top_at": "near k = (0.01, 0.1, −0.49)", "conduction_bottom_at": "near k = (0, 0.42, 0.5)", "valence_spin_splitting_meV": 0, "valence_spin_splitting_coefficient_α_eV_Å": 0, "conduction_spin_splitting_meV": 0, "conduction_spin_splitting_coefficient_α_eV_Å": 0}, "structure": {"cell": {"a": 6.52, "b": 10.371, "c": 6.459, "beta": 117.09}, "sites": [["Ti", "2e", 0.02, 0.25, 0.1491], ["C", "2e", 0.6342, 0.25, 0.8658], ["C", "4f", 0.277, 0.682, 0.7655], ["C", "4f", 0.3305, 0.6398, 0.9932], ["H", "2e", 0.594, 0.25, 0.6844], ["H", "4f", 0.2328, 0.6207, 0.6162], ["H", "4f", 0.3339, 0.5408, 0.0471], ["Cl", "2e", 0.0998, 0.25, 0.8481], ["Cl", "4f", 0.222, 0.0817, 0.3607]], "relaxed_in": "r²SCAN+rVV10", "starting_structure": "a measured one from the Crystallography Open Database"}, "ground_state": {"method": "r²SCAN+rVV10", "program": "dft", "energy_above_hull_meV_per_atom": 108, "magnetic_order": "none"}, "notes_on_the_results": {"notes": ["Without the coupling, neither edge is a threefold level that lies clear of the other bands, so no split-off energy is given.", "The remaining notes are on the crystal's structure and ground state.", "Its volume ends 6% smaller than in the measured structure from which it began. The calculation leaves out thermal and zero-point expansion."]}, "run_times": {"this_property": ["r²SCAN single point (28 atoms, 24 k-points): 9 s on 4 vCPUs (AMD EPYC).", "r²SCAN single point (28 atoms, 96 k-points): 11 s on 16 vCPUs (AMD EPYC).", "r²SCAN single point with band energies, 3 runs (28 atoms, 24 k-points): from 8 s (bands at 39 k-points) to 12 s (bands at 87 k-points) on 16 vCPUs (AMD EPYC), summing to 29 s.", "r²SCAN+SOC single point with band energies (28 atoms, 24 k-points, with a search for the band edges over many further k-points): 24 s on 16 vCPUs (AMD EPYC).", "Together these used 18 vCPU-minutes."]}}